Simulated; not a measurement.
{"formula": "CsYbCoO3", "space_group": "Cmcm", "property": "magnetic ground state among collinear orders", "method": {"name": "r²SCAN+U (U = 2.3 eV on Co)", "program": "dft", "known_error": "On oxides and halides with a U in our tests, it told rightly whether a magnet has a net moment or is an antiferromagnet in 158 of 184, missed measured ordered moments by 0.3 μB on average, and gave an order to 10 of 11 that really have none."}, "notes": ["The moments are spins alone, and a site's is that within a sphere whose radius is about 0.4 of its atom's shortest bond.", "A label such as O2 counts that element's sites, in the structure's order.", "The values with spin–orbit coupling rest on a further run, with no atom moved and the spins started along c. All the others leave it out.", "r²SCAN binds trivalent Yb too weakly, by about 0.6 eV for each Yb atom beyond its usual error, and divalent YbCl₂ by 0.4, in our tests against measurement. It also puts Yb's filled 4f levels too high, which narrows the gap of a compound of divalent Yb or closes it.", "Beside the open 4f shell of trivalent Ce, Eu or Yb, the gap in r²SCAN+U usually opens at the 4f levels, and was 4 to 8 times too narrow in our tests on five oxides."], "caution": "Some of these results are doubtful; see the notes after them.", "values": {"magnetic_order": "antiferromagnetic", "kind_of_order_is_decided_in_this_method": true, "net_moment_μB_per_formula_unit": 0.0, "site_moments_μB": {"Yb": [0.87, -0.87], "Co": [2.39, -2.39], "O2": [0.06, -0.06]}, "with_spin_orbit": {"sizes_of_spin_moments_μB": {"Yb": 0.81, "Co": 2.39}}, "without_it_on_the_same_k_points": {"sizes_of_spin_moments_μB": {"Yb": 0.87, "Co": 2.39}}, "list_of_orders": [{"order": "the ground state's order (spins opposed in all of the Co–Co pairs at 3.52 Å, all at 4.73 Å, half at 6.86 Å, half of the Co–Yb pairs at 2.95 Å and none at 6.40 Å)", "energy_meV_per_magnetic_atom": -9.6}, {"order": "spins opposed in all of the Co–Co pairs at 3.52 Å, all at 4.73 Å, half at 6.86 Å, half of the Co–Yb pairs at 2.95 Å and all at 6.40 Å", "energy_meV_per_magnetic_atom": -9.5}, {"order": "spins opposed in all of the Co–Co pairs at 3.52 Å, none at 4.73 Å, half at 6.86 Å, half of the Co–Yb pairs at 2.95 Å and half at 6.40 Å", "energy_meV_per_magnetic_atom": -8.8}, {"order": "Co opposed to Yb (spins opposed in none of the Co–Co pairs at 3.52 Å, none at 4.73 Å, none at 6.86 Å, all of the Co–Yb pairs at 2.95 Å and all at 6.40 Å)", "energy_meV_per_magnetic_atom": -4.6}, {"order": "parallel spins", "energy_meV_per_magnetic_atom": 0}]}, "structure": {"cell": {"a": 3.525, "b": 13.249, "c": 9.089}, "sites": [["Cs", "4c", 0, 0.2753, 0.25], ["Yb", "4a", 0, 0, 0], ["Co", "4c", 0, 0.5484, 0.25], ["O", "4c", 0, 0.9724, 0.25], ["O", "8f", 0, 0.3994, 0.5522]], "relaxed_in": "r²SCAN+U (U = 2.3 eV on Co)", "starting_structure": "a calculated one from the Open Quantum Materials Database"}, "ground_state": {"method": "r²SCAN+U", "program": "dft", "energy_above_hull_meV_per_atom": 27}, "notes_on_the_results": {"notes": ["By their coarse meshes of k-points, the list's energies can be several meV off.", "Co spins are opposed in all of the Co–Co pairs at 3.52 Å and in all at 4.72 Å. Yb spins are opposed in all of the Yb–Yb pairs at 3.52 Å and in none at 4.54 Å.", "This is the lowest state found from 12 collinear starts. The list's distances and energies, per Yb or Co atom, are from rougher runs with fewer k-points, on the structure relaxed from parallel spins. With the two compared states relaxed and with the full k-points, this state lies 10.3 meV per Yb or Co atom below parallel spins. The list leaves out further states, from −4.6 up.", "The electrons with a U may settle in several states, and this is the lowest that a search found in this cell.", "The ground state's band edges weren't searched for again with spin–orbit coupling, so its gap with that may be too wide."]}}